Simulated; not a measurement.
{"formula": "HoGa3", "space_group": "Pm-3m", "property": "electron–phonon coupling and superconductivity", "method": {"name": "Harmonic phonons and their coupling to the electrons by linear response in r²SCAN, without spin–orbit coupling, and then the isotropic Eliashberg equations, with an assumed μ* of 0.13, the conventional value (arXiv:cond-mat/9604124), which we take at the phonons' root mean square energy", "program": "our DFT code", "known_error": "In our tests on 39 superconductors it gave 0.3 to 5.5 times the measured transition temperature, and typically 1.3 times, on 20 its λ was typically 1.5 times the value inferred from experiment, and a few metals that hardly superconduct, or don't, got transitions of up to 12 K, but no crystal in those tests has 4f moments."}, "notes": ["The mesh of phonons stands for a supercell 13 Å wide. The electrons' smearing of 0.4 eV, with which the phonons were calculated, can hide a weak charge-density wave. For the sums over the Fermi surface, the phonons and their coupling were interpolated onto a much denser mesh.", "The 4f moments of Ho, which would break the pairs and could remove any transition, are left out.", "Our own script gets the gap at 0 K, which is Δ and not 2Δ, from the isotropic transition by Mitrović's fit, the coherence length from that gap, and the penetration depth from λ and the plasma energy, as means over directions for a crystal without defects.", "The remaining notes are on the crystal's structure and ground state.", "A real form can lie above another if it is made at high pressure or temperature. DFT can also misrank two forms, as r²SCAN puts rutile above anatase, and hcp Co above bcc.", "Ho is calculated as trivalent, with its 4f electrons held in the core, so their moment and levels are left out. Its PAW file is pslibrary's, regenerated with an added f projector that was set by agreement with VASP."], "caution": "Some of these results are doubtful; see the notes after them.", "values": {"electron_phonon_coupling_lambda": 0.7, "lambda_by_the_element_that_moves": {"Ho": 0.18, "Ga": 0.52}, "three_lowest_branches_share_of_lambda_percent": 36, "most_strongly_coupled_share_of_the_zone_that_gives_half_of_lambda_percent": 45, "superconducting_temperature_without_4f_moments_K": 3.5, "superconducting_temperature_at_other_mu_star_without_4f_moments_K": {"0.10": 4.7, "0.16": 2.4}, "superconducting_temperature_anisotropic_without_4f_moments_K": 3.7, "superconducting_temperature_by_mcmillans_formula_without_4f_moments_K": 3.8, "superconducting_temperature_by_allen_and_dynes_formula_without_4f_moments_K": 3.9, "superconducting_gap_without_4f_moments_meV": 0.54, "gap_spread_without_4f_moments_percent": 29, "london_penetration_depth_without_4f_moments_nm": 35, "coherence_length_without_4f_moments_nm": 210, "sommerfeld_coefficient_with_phonon_enhancement_mJ_per_K2_per_mol_of_formula_units": 7.1, "states_of_both_spins_at_fermi_level_per_eV_per_atom": 0.44, "plasma_energy_eV": 7.3, "root_mean_square_fermi_speed_1e6_m_per_s": 0.94, "coupling_weighted_logarithmic_mean_phonon_energy_meV": 12, "coupling_weighted_root_mean_square_phonon_energy_meV": 14, "lambda_times_mean_square_phonon_energy_meV2": 140, "phonon_energy_below_which_half_of_lambda_lies_meV": 12, "highest_phonon_energy_meV": 24}, "structure": {"cell": {"a": 4.216}, "sites": [["Ho", "1a", 0, 0, 0], ["Ga", "3c", 0, 0.5, 0.5]], "relaxed_in": "r²SCAN", "starting_structure": "a measured one from the Crystallography Open Database"}, "ground_state": {"method": "r²SCAN", "program": "our DFT code", "energy_above_hull_meV_per_atom": 24, "magnetic_order_without_4f_moments": "none"}, "notes_on_the_results": {"notes": ["The density of states is averaged over much less than 0.1 eV, and a mean over that range differs from it.", "The anisotropic transition temperature is from equations that let the gap vary over the Fermi surface, and follow the density of states away from the Fermi level. At a quarter of that temperature, the middle 90% of the states at the Fermi level have gaps of 0.48 to 0.65 meV, a spread of 29% of their mean.", "With an eighth of the points on the mesh for the Fermi surface, λ comes out 2% higher, and the transition 0.2 K higher. The full mesh's density of states is within 3% of the converged one. The phonons' own mesh wasn't refined. The phonons were calculated directly at none of the wavevectors that would double the primitive cell, so an instability there could be missed.", "The remaining notes are on the crystal's structure and ground state.", "The crystal lies 24 meV per atom above another structure of this formula, one from the Materials Project in space group P6_3/mmc."]}, "run_times": {"this_property": ["Our DFT code, r²SCAN single point (4 atoms, 128 k-points): 5 s on 4 vCPUs (Intel Xeon).", "Our DFT code, r²SCAN relaxation, 2 runs (4 atoms, 2 steps): 5 s (500 k-points) and 9 s (2,916 k-points) on 4 vCPUs (Intel Xeon).", "Our DFT code, r²SCAN DFPT electron–phonon coupling with its ground state, Boltzmann resistivity and Eliashberg equations (4 atoms, 9×9×9 k-mesh, 3×3×3 q-mesh, 24×24×24 fine k- and q-mesh): 5.0 min on 16 vCPUs (Intel Xeon).", "Together these used 81 vCPU-minutes."]}}